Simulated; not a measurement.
{"formula": "Y6GaSi2", "space_group": "Immm", "property": "electric field gradients and quadrupole couplings", "method": {"name": "r²SCAN", "program": "dft", "known_error": "In our tests on 74 crystals, 83 quadrupole couplings of various elements lay typically 10% from the measured ones, and within 25% four times in five, though small ones can be far off."}, "notes": ["The gradients are for atoms at rest. Vzz is the tensor's principal value of largest size. A coupling is the size of eQVzz/h, for the isotope's tabulated quadrupole moment Q (Stone, IAEA, INDC(NDS)-0833, 2021). A site's number counts its element's sites in the structure's order."], "values": {"sites": {"Y1": {"Vzz_1e21_V_per_m2": -5.3, "asymmetry": 0.76}, "Y2": {"Vzz_1e21_V_per_m2": 3.88, "asymmetry": 0.39}, "Y3": {"Vzz_1e21_V_per_m2": -4.62, "asymmetry": 0.53}, "Ga1": {"Vzz_1e21_V_per_m2": -3.82, "asymmetry": 0.42, "Vzz_axis": "along b", "isotope": "69Ga", "quadrupole_coupling_size_MHz": 15.8, "highest_NQR_line_MHz": 8.12}, "Ga2": {"Vzz_1e21_V_per_m2": -5.78, "asymmetry": 0.43, "Vzz_axis": "along c", "isotope": "69Ga", "quadrupole_coupling_size_MHz": 23.9, "highest_NQR_line_MHz": 12.3}, "Si1": {"Vzz_1e21_V_per_m2": 3.64, "asymmetry": 0.35}, "Si2": {"Vzz_1e21_V_per_m2": -2.22, "asymmetry": 0.18}}}, "structure": {"cell": {"a": 9.495, "b": 9.639, "c": 10.147}, "sites": [["Y", "8l", 0, 0.1967, 0.2434], ["Y", "8m", 0.2956, 0, 0.3234], ["Y", "8n", 0.2683, 0.1781, 0], ["Ga", "2a", 0, 0, 0], ["Ga", "2c", 0.5, 0.5, 0], ["Si", "4g", 0, 0.3669, 0], ["Si", "4j", 0.5, 0, 0.1166]], "relaxed_in": "r²SCAN", "starting_structure": "a calculated one from the Alexandria database"}, "ground_state": {"method": "r²SCAN", "program": "dft", "energy_above_hull_meV_per_atom": 31, "magnetic_order": "none"}, "notes_on_the_results": {"notes": ["By Löwdin's projections, Ga1's p orbital along the axis of Vzz holds 0.86 electrons, and the two across it 0.87 each on average; Ga2's p orbital along the axis of Vzz holds 1.02 electrons, and the two across it 0.91 each on average. These counts move charge from anions to cations, so they compare only between sites with like neighbours, and to about 0.03 electron. In our tests an imbalance of under 0.2 electron followed the gradient poorly.", "At Y1, Y2, Y3, Si1 and Si2, a coarser mesh of k-points may change the gradient by up to a quarter, or by 0.04 × 10²¹ V/m² where it is small."]}, "run_times": {"this_property": ["r²SCAN single point with electric field gradients, 2 runs (18 atoms): 13 s (192 k-points) and 22 s (500 k-points) on 16 vCPUs (AMD EPYC).", "r²SCAN single point (18 atoms, 192 k-points, spin-polarised): 70 s on 16 vCPUs (AMD EPYC).", "Together these used 28 vCPU-minutes."]}}